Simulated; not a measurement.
{"formula": "Al2CS", "space_group": "I-42d", "property": "point defect", "of": {"defect": "F on S's site"}, "method": {"name": "DD-RSH-CAM supercell at one k-point, with the atoms held where r²SCAN left them after a search in PBEsol, and corrected for its size", "program": "VASP 6.6.1, with our DFT code for the band gap and the permittivities, and pydefect 0.10.1 for the correction", "known_error": "Seventeen donors' levels were 0.19 eV from measured ones on average, but the six deeper than 0.1 eV were 0.4 off and the worst 1.7."}, "notes": ["Charges from +1 to −1 were calculated, in a supercell of 64 atoms whose images lie 10.0 Å apart. There, at one mean-value k-point, away from Γ, VASP relaxed eleven defect structures with PBEsol, and then, with r²SCAN, the best at each charge that the defect held. A relaxation stops, often at its first step in the second functional, once it is predicted to gain under 4 meV more in the first or 8 meV in the second, and that gain is counted. One that runs out of steps may have up to 50 meV left. The size correction (after Kumagai and Oba) uses a static permittivity of 8.9 to 10.4 by axis.", "The remaining notes are on the crystal's structure and ground state.", "The gap in r²SCAN is typically 20 to 30% too narrow, by our tests."], "caution": "Some of these results are doubtful; see the notes after them.", "values": {"stable_charges": null, "transition_levels": null}, "structure": {"cell": {"a": 5.015, "c": 9.68}, "sites": [["Al", "8d", 0.1762, 0.25, 0.125], ["C", "4a", 0, 0, 0], ["S", "4b", 0, 0, 0.5]], "relaxed_in": "r²SCAN", "starting_structure": "a calculated one from the Open Quantum Materials Database"}, "ground_state": {"method": "r²SCAN", "program": "our DFT code", "energy_above_hull_meV_per_atom": 0, "magnetic_order": "none"}, "notes_on_the_results": {"notes": ["VASP then ran DD-RSH-CAM on three of the defect's structures and on the perfect cell, with the atoms held. Those are the states that were stable in r²SCAN or might become so, and the hybrid hasn't tested any other charge. The valence-band top is the perfect cell's highest level, moved by r²SCAN's step from its k-point to the true top, and the gap of 2.9 eV is DD-RSH-CAM's by our DFT code. DD-RSH-CAM's share of exact exchange falls from 100% at short range to 17% at long range, which is the inverse of the crystal's electronic permittivity, and is half way between at 0.4 Å.", "Its levels in DD-RSH-CAM aren't settled, since at a charge of 0 a carrier has a wide orbital, which in so small a cell gains up to 0.3 eV too much by exchange with itself.", "Counting from the valence-band top, the study from r²SCAN's energies, in HSE06's gap of 2.5 eV, has (+1/0) shallow, about 0.046 eV from the conduction-band bottom by a hydrogen-like model.", "These further numbers aren't settled. By DD-RSH-CAM's own states, at +1, 0 and −1, (+1/0) lies 0.08 eV below the conduction-band bottom, and (0/−1) lies 0.02 eV below the conduction-band bottom. The energy of so spread an electron depends on the cell. At its one k-point, the perfect crystal's lowest empty level lies 0.66 eV above the conduction-band bottom, and the electron gains up to 0.30 eV by exchange with itself."]}, "run_times": {"this_property": ["Our DFT code, r²SCAN DFPT permittivity and Born charges with their ground state (8 atoms, 128 k-points, further k-points of its own for the field's response): 10 s on 4 vCPUs (Intel Xeon 6975P-C).", "Our DFT code, RPA@r²SCAN dielectric matrix at one q-point with its ground state (8 atoms, 9 k-points, 1,092 empty bands, 150 eV screening cutoff): 9 s on 16 vCPUs (AMD EPYC).", "Our DFT code, DD-RSH-CAM single point (8 atoms, 75 k-points): 6 s on 16 vCPUs (AMD EPYC).", "Our DFT code, DD-RSH-CAM's screened stand-in single point with band energies (8 atoms, 75 k-points, bands at 2 k-points): 21 s on 16 vCPUs (Intel Xeon).", "Our DFT code, r²SCAN single point (8 atoms, 75 k-points): 3 s on 4 vCPUs (AMD EPYC 9R45).", "Our DFT code, HSE06 single point with band energies (8 atoms, 75 k-points, bands at 2 k-points): 16 s on 16 vCPUs (Intel Xeon).", "Our DFT code, r²SCAN single point with band energies (8 atoms, 147 k-points, bands at 4 k-points): 3 s on 4 vCPUs (AMD EPYC 9R45).", "Our DFT code, r²SCAN DFPT Γ-point phonons, permittivity and Born charges with their ground state (8 atoms, 128 k-points, further k-points of its own for the field's response): 12 s on 16 vCPUs (Intel Xeon).", "pydefect, finite-size charge corrections, 12 runs: 2 to 3 s each on 4 vCPUs, summing to 32 s.", "Its runs, timed or not, include those on the perfect crystal, and the semilocal search for the defect's structures."]}}